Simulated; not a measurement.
{"material": "amorphous SiO₂/largely crystalline HfO₂ with an oxide layer of 75% Th and 25% Al", "family": "dipole layers between amorphous silica and largely crystalline hafnia", "design": {"dopant": "Th", "codopant": "Al", "share": 25}, "added_cations_1e14_per_cm2": {"Al": 1.81, "Th": 5.44}, "method": "Learned potentials made this structure. NEP89 quenched the two films, and PET-MAD relaxed them, and then, with every mass set to 25 u, melted the middle of the stack at 5000 K, held it at 3200 K for 4.5 ps, cooled it to 1400 K in 9 ps and then to 100 K, and relaxed it. r²SCAN at 500 eV (PAW, Γ point, dipole correction) then relaxed it for up to 12 steps, towards 0.12 eV/Å. Atoms tagged 0 stayed where the potentials put them, and those tagged 2 moved as one body. The undoped stacks' and crystalline oxides' values were calculated beforehand in the DFT code, with the same PAW files. A threshold shift is the vacuum step of a blank, which is the same stack with a layer of HfO₂, less this stack's.", "check_against_measurements": "This method missed its check: for six elements, differences between mean shifts were 0.32 V off, where 0.25 was allowed and predicting no change gives 0.44. That supports a large change's direction, and not its size. The other quantities are unchecked. Measured with Al alone, in other stacks: +40 mV for each 10¹⁴/cm² (Suarez-Segovia et al., IEEE Electron Device Letters), and +0.12 V for 0.56 nm of its oxide (Zheng et al., IEEE Transactions on Electron Devices, 2022). No measured shift was compared for Th.", "limits": "There is no silicon channel, gate metal or fixed charge, and the layer was put at the interface by hand. The potentials have no explicit long-range electrostatics. PET-MAD's energies favour large dipoles more than r²SCAN's do, so it probably exaggerates differences between layers. The slab's free faces can set its gap. The melt's height is fixed by an assumed volume for each oxide, which the added thickness mostly repeats.", "note": "This is one small glass. Its step scatters from glass to glass by 0.6 to 1.2 V, depending on the layer, so only the mean of many is a prediction. A state's shares are as the DFT code divides it among the atoms, and another division would give other shares.", "zero_of_the_shifts": "The blank only adds HfO₂ to HfO₂, which should shift nothing, yet its vacuum step lies 0.26 ± 0.05 V from that of the stack with no layer, for an unknown cause. So the zero of these shifts is unsure by about that much, and those from the blank were mostly more negative than the measured ones. This layer's mean shift is negative from the blank and positive from the stack with no layer, so the calculation doesn't show which way it moves a threshold.", "threshold_shift_of_all_cells_V": {"mean": -0.252, "standard_error": 0.064, "cells": 127, "mean_from_the_stack_with_no_layer": 0.019}, "r2SCAN": {"vacuum_step_hafnia_less_silica_eV": -1.872, "slab_gap_eV": 4.118, "highest_filled_state_shares": {"O": 0.95, "Si": 0.02, "Hf": 0.01, "Th": 0.02, "Al": 0.01}, "lowest_empty_state_shares": {"O": 0.39, "Si": 0.0, "Hf": 0.61, "Th": 0.0, "Al": 0.0}, "threshold_shift_V": 0.312, "largest_force_left_eV_per_angstrom": 0.118, "dopants": {"Al": {"effective_coordination_number": 3.94, "oxygen_bond_angstrom": 1.774, "share_of_its_oxygens_on_Si": 0.43, "share_of_its_oxygens_on_Hf": 0.29}, "Th": {"effective_coordination_number": 5.01, "oxygen_bond_angstrom": 2.305, "share_of_its_oxygens_on_Si": 0.56, "share_of_its_oxygens_on_Hf": 0.28}}, "Si_O_Si_bridges": 40, "oxygens_on_one_Si": 16, "O_O_bonds": 0}, "structure_from_the_learned_potentials": {"cell_angstrom": [10.5, 10.5, 30.0], "elements": "O O Si O O O O Si Si O O Si O O O Si O O Si Si Si O O Si O O O Si O O Si Si O O O O O Si Si O O O Si Si O O Si O O Si O O O O O O O O O Si O Si Si O O O O Si Si O O Si O Hf O Hf O Hf Hf O O Hf Hf O O O O Hf O O O O O O O Hf O Hf O Hf O Hf O O Hf O O Hf O O O Hf O Hf O O O O O Hf O O O Hf O O O O Hf Hf O Hf Hf Hf O O O Hf O O O O O Hf O Th Th Th O O O Th Al O O O O O Al O O O Th O Th O O", "tags": "01110100010100111001001000001100110001001010111011101010000110101111011111221112112122221122211211111212211122222222111112111212122112122221122211111111111111111111111", "positions_angstrom": [[2.293, 9.936, 7.447], [7.422, 0.259, 10.59], [5.523, 7.593, 12.397], [2.728, 5.455, 11.026], [10.026, 10.475, 7.652], [6.94, 7.742, 13.231], [7.614, 9.796, 6.344], [3.198, 8.731, 6.853], [0.568, 2.601, 8.92], [4.373, 1.23, 12.793], [9.346, 1.275, 5.555], [4.131, 10.426, 11.845], [1.461, 1.271, 8.928], [9.196, 4.045, 5.687], [5.798, 3.441, 12.665], [7.017, 6.64, 9.783], [1.414, 7.299, 18.618], [6.15, 9.936, 8.499], [1.002, 10.329, 8.347], [7.308, 3.596, 13.224], [3.392, 6.002, 7.729], [3.493, 7.612, 8.006], [5.636, 0.643, 16.482], [0.441, 7.893, 6.052], [5.853, 1.203, 6.537], [0.282, 7.858, 7.694], [1.754, 5.787, 7.796], [6.083, 5.442, 6.994], [7.974, 7.933, 9.594], [4.662, 0.347, 10.39], [0.398, 6.431, 8.504], [9.341, 2.633, 6.476], [4.492, 6.665, 13.176], [3.819, 3.116, 10.929], [2.081, 8.043, 5.781], [0.166, 2.857, 7.378], [4.703, 9.292, 6.371], [3.023, 4.239, 10.036], [6.062, 10.117, 6.883], [10.09, 9.16, 5.471], [3.234, 3.486, 13.539], [6.029, 2.026, 8.998], [6.063, 9.667, 15.822], [9.2, 10.286, 6.247], [0.584, 9.52, 9.698], [1.587, 3.733, 9.458], [1.507, 9.286, 12.799], [9.614, 5.577, 7.909], [8.073, 5.457, 10.283], [4.296, 2.836, 12.482], [10.009, 2.447, 10.206], [6.267, 6.156, 8.438], [2.829, 7.338, 20.695], [4.55, 5.86, 6.528], [2.537, 10.137, 11.893], [10.116, 6.56, 5.541], [7.469, 5.895, 6.221], [5.995, 3.833, 6.998], [8.076, 2.392, 7.456], [6.104, 0.542, 9.692], [4.77, 9.186, 14.977], [9.087, 5.544, 6.332], [9.948, 2.994, 11.799], [3.85, 4.76, 8.699], [9.115, 7.026, 12.064], [6.364, 8.614, 16.994], [5.917, 6.942, 10.94], [9.482, 5.844, 10.988], [6.465, 2.39, 7.48], [8.374, 2.872, 12.236], [0.11, 6.59, 10.061], [8.176, 6.702, 13.411], [6.348, 4.727, 20.921], [8.091, 0.789, 20.318], [4.607, 0.608, 22.519], [8.099, 1.87, 24.098], [1.033, 9.884, 18.966], [1.157, 6.115, 20.394], [2.919, 3.717, 18.766], [6.345, 3.021, 24.527], [2.459, 4.29, 16.916], [6.438, 8.596, 18.963], [9.846, 4.455, 22.996], [9.779, 1.95, 20.246], [4.607, 5.858, 22.514], [9.852, 0.579, 24.472], [1.096, 0.613, 22.515], [4.601, 7.117, 24.095], [3.026, 9.371, 17.027], [2.853, 1.617, 16.481], [9.855, 8.27, 24.525], [8.103, 8.586, 22.712], [4.604, 8.584, 22.707], [6.322, 9.964, 20.702], [8.018, 4.701, 18.937], [4.6, 1.87, 24.098], [7.768, 2.215, 18.585], [4.59, 6.22, 20.394], [9.962, 7.262, 20.454], [6.27, 3.515, 19.36], [6.387, 7.215, 20.598], [1.097, 1.87, 24.097], [1.83, 2.213, 19.483], [1.096, 3.337, 22.706], [1.099, 7.121, 24.092], [2.891, 10.2, 20.801], [0.926, 4.756, 14.749], [9.704, 3.55, 19.008], [6.356, 0.58, 24.47], [4.599, 3.332, 22.703], [2.849, 5.828, 24.457], [9.852, 9.707, 22.999], [8.095, 5.863, 22.515], [2.848, 4.451, 22.993], [8.097, 3.336, 22.708], [1.091, 5.861, 22.512], [6.418, 2.004, 20.737], [2.856, 4.729, 20.688], [8.113, 7.453, 18.814], [9.826, 8.658, 18.929], [4.505, 10.254, 18.765], [2.85, 8.268, 24.523], [4.753, 4.858, 18.851], [4.733, 0.824, 20.425], [9.825, 4.73, 20.86], [6.35, 5.828, 24.471], [10.044, 0.895, 15.583], [6.35, 8.27, 24.529], [2.859, 8.756, 19.065], [6.355, 9.703, 23.001], [8.107, 0.612, 22.517], [0.981, 0.725, 20.417], [8.15, 6.138, 20.404], [6.348, 4.455, 22.998], [0.886, 4.776, 18.839], [9.847, 3.022, 24.525], [2.85, 0.578, 24.466], [8.101, 7.118, 24.099], [2.848, 3.019, 24.523], [10.154, 8.29, 16.957], [9.746, 9.97, 20.852], [1.102, 8.587, 22.701], [9.846, 5.829, 24.467], [2.853, 9.703, 22.998], [7.679, 5.181, 13.337], [1.456, 2.577, 15.099], [9.165, 9.401, 10.652], [9.761, 9.252, 15.025], [7.559, 10.087, 15.212], [2.445, 7.06, 15.415], [8.205, 10.018, 18.743], [0.952, 5.951, 16.628], [3.963, 0.444, 17.134], [4.95, 9.094, 12.22], [0.427, 2.423, 12.936], [4.582, 7.653, 18.91], [9.093, 7.11, 14.656], [10.237, 4.628, 11.706], [3.116, 8.704, 15.4], [7.445, 2.979, 14.719], [9.93, 3.216, 17.04], [1.818, 9.543, 14.415], [2.458, 5.796, 13.17], [1.586, 7.713, 12.545], [8.11, 1.729, 16.316], [4.516, 2.36, 19.068], [10.404, 9.698, 12.679]]}, "structure_after_r2SCAN": {"cell_angstrom": [10.5, 10.5, 30.0], "elements": "O O Si O O O O Si Si O O Si O O O Si O O Si Si Si O O Si O O O Si O O Si Si O O O O O Si Si O O O Si Si O O Si O O Si O O O O O O O O O Si O Si Si O O O O Si Si O O Si O Hf O Hf O Hf Hf O O Hf Hf O O O O Hf O O O O O O O Hf O Hf O Hf O Hf O O Hf O O Hf O O O Hf O Hf O O O O O Hf O O O Hf O O O O Hf Hf O Hf Hf Hf O O O Hf O O O O O Hf O Th Th Th O O O Th Al O O O O O Al O O O Th O Th O O", "tags": "01110100010100111001001000001100110001001010111011101010000110101111011111221112112122221122211211111212211122222222111112111212122112122221122211111111111111111111111", "positions_angstrom": [[2.293, 9.936, 7.447], [7.313, 0.274, 10.63], [5.592, 7.751, 12.356], [2.719, 5.523, 10.992], [10.026, 10.475, 7.652], [7.02, 7.923, 13.211], [7.614, 9.796, 6.344], [3.198, 8.731, 6.853], [0.568, 2.601, 8.92], [4.402, 1.349, 12.743], [9.346, 1.275, 5.555], [4.106, 10.534, 11.824], [1.461, 1.271, 8.928], [9.196, 4.045, 5.687], [5.623, 3.687, 12.58], [7.049, 6.694, 9.727], [0.96, 7.81, 18.33], [6.15, 9.936, 8.499], [1.002, 10.329, 8.347], [7.147, 3.761, 13.103], [3.392, 6.002, 7.729], [3.493, 7.612, 8.006], [5.272, 1.015, 16.209], [0.441, 7.893, 6.052], [5.853, 1.203, 6.537], [0.282, 7.858, 7.694], [1.754, 5.787, 7.796], [6.083, 5.442, 6.994], [8.036, 7.925, 9.388], [4.563, 0.387, 10.323], [0.398, 6.431, 8.504], [9.341, 2.633, 6.476], [4.589, 6.799, 13.141], [3.714, 3.12, 10.882], [2.081, 8.043, 5.781], [0.166, 2.857, 7.378], [4.703, 9.292, 6.371], [2.973, 4.282, 10.019], [6.062, 10.117, 6.883], [10.09, 9.16, 5.471], [3.064, 3.587, 13.451], [6.029, 2.026, 8.998], [5.679, 10.034, 15.555], [9.2, 10.286, 6.247], [0.649, 9.495, 9.68], [1.529, 3.768, 9.466], [1.374, 9.444, 12.669], [9.614, 5.577, 7.909], [8.061, 5.509, 10.27], [4.177, 2.939, 12.439], [9.926, 2.432, 10.137], [6.267, 6.156, 8.438], [2.334, 7.902, 20.45], [4.55, 5.86, 6.528], [2.506, 10.287, 11.891], [10.116, 6.56, 5.541], [7.469, 5.895, 6.221], [5.995, 3.833, 6.998], [8.076, 2.392, 7.456], [6.031, 0.553, 9.685], [4.372, 9.522, 14.751], [9.087, 5.544, 6.332], [9.768, 3.03, 11.695], [3.85, 4.76, 8.699], [9.132, 7.094, 12.024], [5.921, 9.029, 16.782], [6.02, 7.127, 10.905], [9.471, 5.893, 10.959], [6.465, 2.39, 7.48], [8.178, 2.996, 12.104], [0.12, 6.614, 10.054], [8.2, 6.799, 13.366], [5.861, 5.342, 20.652], [7.634, 1.404, 20.048], [4.126, 1.233, 22.244], [7.618, 2.495, 23.823], [0.574, 10.447, 18.688], [0.674, 6.666, 20.094], [2.501, 4.241, 18.507], [5.864, 3.646, 24.252], [1.982, 4.668, 16.668], [5.886, 9.192, 18.74], [9.364, 5.08, 22.72], [9.376, 2.535, 19.938], [4.125, 6.482, 22.238], [9.371, 1.204, 24.197], [0.614, 1.238, 22.239], [4.12, 7.742, 23.82], [2.663, 9.798, 16.829], [2.502, 2.017, 16.341], [9.374, 8.895, 24.25], [7.621, 9.211, 22.436], [4.123, 9.209, 22.431], [5.885, 10.592, 20.448], [7.539, 5.355, 18.653], [4.119, 2.495, 23.823], [7.33, 2.847, 18.403], [4.102, 6.785, 20.129], [9.513, 7.86, 20.16], [5.811, 4.124, 19.102], [5.89, 7.823, 20.348], [0.616, 2.495, 23.822], [1.579, 2.72, 19.397], [0.615, 3.962, 22.43], [0.617, 7.746, 23.816], [2.437, 10.734, 20.539], [0.719, 5.073, 14.446], [9.193, 4.146, 18.739], [5.874, 1.204, 24.194], [4.118, 3.956, 22.428], [2.367, 6.453, 24.182], [9.371, 10.332, 22.723], [7.614, 6.488, 22.239], [2.366, 5.076, 22.718], [7.615, 3.961, 22.432], [0.609, 6.486, 22.236], [5.941, 2.619, 20.489], [2.386, 5.311, 20.434], [7.626, 8.126, 18.612], [9.355, 9.243, 18.616], [4.154, 10.771, 18.534], [2.368, 8.893, 24.248], [4.265, 5.431, 18.586], [4.254, 1.432, 20.144], [9.336, 5.336, 20.589], [5.869, 6.453, 24.196], [9.692, 1.17, 15.445], [5.868, 8.894, 24.253], [2.35, 9.266, 18.83], [5.874, 10.328, 22.726], [7.626, 1.237, 22.241], [0.536, 1.278, 20.152], [7.679, 6.773, 20.131], [5.867, 5.08, 22.722], [0.414, 5.288, 18.562], [9.366, 3.646, 24.25], [2.368, 1.203, 24.19], [7.62, 7.742, 23.824], [2.367, 3.644, 24.248], [9.7, 8.811, 16.687], [9.248, 10.568, 20.576], [0.62, 9.212, 22.426], [9.364, 6.454, 24.192], [2.371, 10.328, 22.723], [7.618, 5.32, 13.264], [1.083, 2.89, 14.949], [9.112, 9.488, 10.418], [9.376, 9.621, 14.69], [7.18, 10.401, 14.954], [2.178, 7.358, 15.303], [7.787, 10.715, 18.378], [0.471, 6.357, 16.276], [3.622, 0.848, 16.884], [4.994, 9.236, 12.182], [0.176, 2.391, 12.849], [4.093, 8.194, 18.663], [9.107, 7.205, 14.633], [10.166, 4.627, 11.632], [2.76, 9.021, 15.267], [7.222, 3.153, 14.594], [9.503, 3.636, 16.835], [1.456, 9.802, 14.29], [2.524, 5.988, 13.126], [1.581, 7.879, 12.48], [7.778, 1.969, 16.271], [4.129, 2.924, 18.75], [10.273, 9.816, 12.427]]}, "run_times": ["melt and quench of 2 cells with the learned potential PET-MAD, 64 runs (167 atoms): 3,600 to 5,682 s each on 4 vCPUs (AMD EPYC).", "r²SCAN relaxation, 127 runs (167 atoms): 162 to 1,112 s each on 16 vCPUs (AMD EPYC, Intel Xeon).", "HSE06 single point, 4 runs (167 atoms): 688 to 862 s each on 16 vCPUs (AMD EPYC, Intel Xeon)."]}